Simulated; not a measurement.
{"formula": "C27H29NO6S", "space_group": "P1", "property": "band gap", "method": {"name": "HSE06, without phonons or spin–orbit coupling, but for the values that name the coupling", "program": "dft", "known_error": "In our tests on crystals of molecules or rare-gas atoms, HSE06's gap was 2 to 4.6 eV narrower than our G₀W₀'s and 3.8 narrower than one measured band gap, though 0.3 above one edge of absorption."}, "notes": ["Coordinates of k are in the reciprocal axes of the conventional cell."], "structure": {"cell": {"a": 5.665, "b": 8.116, "c": 12.896, "alpha": 89.5, "beta": 79.7, "gamma": 80.24}, "sites": [["C", "1a", 0, 0, 0], ["C", "1a", -0.0041, 0.5889, 0.4776], ["C", "1a", 0.0436, 0.8377, 0.9576], ["C", "1a", 0.0564, 0.5486, 0.2612], ["C", "1a", 0.1405, 0.0393, 0.0826], ["C", "1a", 0.1163, 1.0014, 0.6062], ["C", "1a", 0.2019, 0.4278, 0.3271], ["C", "1a", 0.183, 0.0188, 0.4983], ["C", "1a", 0.2476, 0.2545, 0.2768], ["C", "1a", 0.2524, 0.0558, 0.675], ["C", "1a", 0.3123, 0.2601, 0.1536], ["C", "1a", 0.3662, 0.431, 0.1162], ["C", "1a", 0.3854, 0.0928, 0.4604], ["C", "1a", 0.4537, 0.1298, 0.6359], ["C", "1a", 0.4524, 0.6261, 0.7008], ["C", "1a", 0.5208, 0.1503, 0.528], ["C", "1a", 0.5459, 0.5174, 0.7731], ["C", "1a", 0.5981, 0.6536, 0.6056], ["C", "1a", 0.662, 0.6015, 0.0892], ["C", "1a", 0.6854, 0.0736, 0.8947], ["C", "1a", 0.7278, 0.9113, 0.8539], ["C", "1a", 0.7872, 0.4366, 0.7504], ["C", "1a", 0.8229, 0.1183, 0.966], ["C", "1a", 0.838, 0.5712, 0.5824], ["C", "1a", 0.9102, 0.794, 0.8849], ["C", "1a", 0.9325, 0.4635, 0.6552], ["C", "1a", 1.0003, 0.7195, 0.3148], ["H", "1a", -0.0418, 0.272, 0.1344], ["H", "1a", -0.0407, 0.944, 0.6367], ["H", "1a", 0.0767, 0.9759, 0.1557], ["H", "1a", 0.0816, 0.2006, 0.2982], ["H", "1a", 0.0788, 0.975, 0.4445], ["H", "1a", 0.1195, 0.3996, 0.6365], ["H", "1a", 0.1716, 0.7651, 0.3164], ["H", "1a", 0.1695, 0.6284, 0.4859], ["H", "1a", 0.1819, 0.7451, 0.9834], ["H", "1a", 0.1998, 0.0402, 0.7592], ["H", "1a", 0.332, 0.9834, 0.0575], ["H", "1a", 0.2656, 0.6904, 0.7185], ["H", "1a", 0.3736, 0.4703, 0.3332], ["H", "1a", 0.3731, 0.4336, 0.0306], ["H", "1a", 0.4795, 0.1717, 0.1259], ["H", "1a", 0.4306, 0.496, 0.8471], ["H", "1a", 0.5595, 0.1735, 0.6889], ["H", "1a", 0.5265, 0.7385, 0.5492], ["H", "1a", 0.5624, 0.7147, 0.1324], ["H", "1a", 0.6274, 0.6062, 0.0082], ["H", "1a", 0.5424, 0.1661, 0.8721], ["H", "1a", 0.6758, 0.2093, 0.4967], ["H", "1a", 0.6206, 0.8753, 0.7989], ["H", "1a", 0.8558, 0.5929, 0.0877], ["H", "1a", 0.7917, 0.2459, 0.9963], ["H", "1a", 0.8624, 0.3519, 0.8063], ["H", "1a", 0.8835, 0.8079, 0.2741], ["H", "1a", 0.8851, 0.5029, 0.2593], ["H", "1a", 0.9445, 0.6672, 0.8533], ["O", "1a", 0.0532, 0.4269, 0.4286], ["O", "1a", 0.1808, 0.5653, 0.1566], ["O", "1a", 0.4734, 0.9479, 0.2741], ["O", "1a", 0.591, 0.4544, 0.1386], ["O", "1a", 0.7055, 0.1719, 0.3042], ["O", "1a", 0.8685, 0.7069, 0.4187], ["N", "1a", 0.1283, 0.2177, 0.0986], ["S", "1a", 0.4788, 0.1072, 0.3228]], "relaxed_in": "r²SCAN+rVV10", "starting_structure": "a measured one from the Crystallography Open Database"}, "values": {"band_gap_eV": 4.39, "gap_type": "indirect, but nearly direct", "valence_top_at": "zone-boundary point k = (0, 0, 0.5)", "conduction_bottom_at": "zone-boundary point k = (0.5, 0, 0)", "least_direct_gap_eV": 4.42, "least_direct_gap_at": "zone-boundary point k = (0.5, 0, 0.5)", "band_gap_with_spin_orbit_eV": 4.39}, "ground_state": {"method": "r²SCAN+rVV10", "program": "dft", "energy_above_hull_meV_per_atom": 219, "band_gap_eV": 3.37, "magnetic_order": "none"}, "notes_on_the_results": {"notes": ["Spin–orbit coupling doesn't change the gap in r²SCAN on this structure, and so is taken not to change HSE06's.", "The remaining notes are on the crystal's structure and ground state.", "Its volume ends 6% smaller than in the measured structure from which it began. The calculation leaves out thermal and zero-point expansion."]}, "run_times": {"this_property": ["HSE06 single point with band energies (64 atoms, 12 k-points, bands at 6 k-points): 1.7 min on 16 vCPUs (Intel Xeon).", "r²SCAN single point, 2 runs (64 atoms): 12 s (18 k-points) and 47 s (80 k-points) on 16 vCPUs (Intel Xeon).", "r²SCAN single point with band energies, 3 runs (64 atoms, 18 k-points): from 40 s (bands at 46 k-points) to 74 s (bands at 80 k-points) on 16 vCPUs (Intel Xeon), summing to 2.6 min.", "r²SCAN+SOC single point with band energies (64 atoms, 18 k-points, with a search for the band edges over many further k-points): 4.7 min on 16 vCPUs (Intel Xeon).", "Together these used 2.7 vCPU-hours.", "Of these, the runs added for a study of the band edges with spin–orbit coupling (methods run: r²SCAN, r²SCAN+SOC) used 2.2 vCPU-hours.", "A calculation may also rest on runs that weren't added for it."]}}